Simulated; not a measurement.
{"formula": "Li8GeO6", "space_group": "P6_3cm", "property": "elastic stiffness", "method": {"name": "r²SCAN, from the stresses under strains of about 1% with the atoms relaxed, at 0 K", "program": "dft", "known_error": "In our tests of r²SCAN on semiconductors and insulators without moments, the bulk modulus was typically 6% from the measured one (167 crystals), and the shear modulus 4%, mostly too high (57)."}, "notes": ["The constants are the independent ones, in Voigt's notation, with x along a and y in the plane of a and b.", "The first three moduli are a polycrystal's, as Hill's means of Reuss's and Voigt's bounds, and they give the sound speeds and the Debye temperature. The hydrostatic bulk modulus is a single crystal's, in the limit of zero pressure. The minimum conductivity is Cahill's estimate of what vibrations alone would carry in the same solid fully disordered, at high temperature, and isn't the crystal's.", "An elastically stable crystal can still have unstable vibrations.", "The remaining notes are on the crystal's structure and ground state.", "The gap in r²SCAN is typically 20 to 30% too narrow, by our tests."], "caution": "The crystal's structure or ground state is in some doubt; see the notes after the results.", "structure": {"cell": {"a": 5.473, "c": 10.673}, "sites": [["Li", "4b", "1/3", "2/3", 0], ["Li", "6c", 0.3125, 0, 0.1399], ["Li", "6c", 0.3969, 0, 0.7793], ["Ge", "2a", 0, 0, 0.4108], ["O", "2a", 0, 0, 0.2427], ["O", "4b", "1/3", "2/3", 0.1911], ["O", "6c", 0.3065, 0, 0.9578]], "relaxed_in": "r²SCAN", "starting_structure": "a measured one from the Crystallography Open Database"}, "values": {"bulk_modulus_GPa": 81.3, "shear_modulus_GPa": 56.7, "young_modulus_GPa": 138, "poisson_ratio": 0.22, "elastically_stable": true, "elastic_constants_GPa": {"C11": 153, "C12": 46.7, "C13": 46.3, "C33": 147, "C44": 63.6}, "density_g_per_cm3": 2.69, "hydrostatic_bulk_modulus_GPa": 81.3, "bulk_modulus_bounds_GPa": [81.3, 81.3], "shear_modulus_bounds_GPa": [56.5, 57.0], "universal_anisotropy_index": 0.05, "bulk_over_shear_modulus": 1.43, "young_moduli_along_x_y_z_GPa": [131, 131, 126], "linear_compressibilities_along_x_y_z_per_TPa": [4.02, 4.02, 4.26], "longitudinal_sound_speed_km_per_s": 7.64, "transverse_sound_speed_km_per_s": 4.59, "mean_sound_speed_km_per_s": 5.08, "debye_temperature_K": 721, "minimum_lattice_thermal_conductivity_W_per_m_K": 2.1}, "ground_state": {"method": "r²SCAN", "program": "dft", "energy_above_hull_meV_per_atom": 4, "magnetic_order": "none"}, "notes_on_the_results": {"notes": ["The remaining notes are on the crystal's structure and ground state.", "Learned potentials relaxed some other structures of this formula and put them higher, and DFT didn't calculate them, so one may still be lower."]}, "run_times": {"this_property": ["r²SCAN relaxation in a fixed cell for the elastic constants, 5 runs (30 atoms, 81 k-points): from 14 s (3 steps) to 23 s (4 steps) on 16 vCPUs (AMD EPYC), summing to 90 s."]}}